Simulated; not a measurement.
{"formula": "HfAg4Zn5", "space_group": "P4/mmm", "property": "orbital make-up of the electronic states", "method": {"name": "r²SCAN, with Löwdin's projections of the states", "program": "our DFT code", "known_error": "In our tests on 61 crystals, our DFT code and VASP agreed within 0.05 eV on a centre and 1 point on a share nine times in ten, but another choice of orbitals often changes a share by 10 to 60% of itself, and typically moves a centre by 0.1 eV, or by 0.3 for an early metal's d and 0.7 for a metal's p."}, "notes": ["Our DFT code projects the states on free atoms' orbitals, made orthogonal by Löwdin's method, and our own script averages over energy, so counts and shares are approximate.", "A shell's centre is the mean energy of the middle 80% of its filled states, over all its element's atoms, and its marks are the means around their 10% and 90% points. Its count includes its share of the bonds, so a formally empty shell has one too.", "In our tests against measurement (in arXiv:1505.05245 and arXiv:2007.11150), r²SCAN put the d states of Zn and Cd 1.6 to 3.2 eV too high.", "Energies are from the Fermi level, and states are counted down to −12 eV, or −17 for Hf 5d and Zn 3d. A shell may have gaps between its marks, so its centre is a mean and needn't be a level. Weight in a distant band can pull a mark far out, and the centre too.", "Densities of states are of both spins, and are converged to about 5%, except beside narrow peaks and in dips. Those at the Fermi level are averaged over about 0.1 eV, so beside a steep edge they take in its tail.", "These states are calculated without spin–orbit coupling, which would split Hf 5d."], "caution": "Some of these results are doubtful; see the notes after them.", "structure": {"cell": {"a": 3.044, "c": 17.209}, "sites": [["Hf", "1a", 0, 0, 0], ["Ag", "2g", 0, 0, 0.2077], ["Ag", "2g", 0, 0, 0.4029], ["Zn", "1d", 0.5, 0.5, 0.5], ["Zn", "2h", 0.5, 0.5, 0.1108], ["Zn", "2h", 0.5, 0.5, 0.3049]], "relaxed_in": "r²SCAN", "starting_structure": "a calculated one from the Alexandria database"}, "values": {"filled_shells": {"Hf 5d": {"electrons_per_atom": 3.6, "centre_eV": -1.82, "lower_mark_eV": -5.4, "upper_mark_eV": -0.3}, "Ag 4d": {"electrons_per_atom": 9.9, "centre_eV": -5.36, "lower_mark_eV": -6.9, "upper_mark_eV": -4.4}, "Zn 3d": {"electrons_per_atom": 10.0, "centre_eV": -7.68, "lower_mark_eV": -8.1, "upper_mark_eV": -6.9}}, "states_at_the_fermi_level_per_eV_per_atom": 0.33, "mean_states_per_eV_per_atom_in_ranges_from_the_fermi_level": {"−1.5 to 0 eV": 0.37, "−0.3 to 0 eV": 0.36, "0 to 0.3 eV": 0.31, "0 to 1.5 eV": 0.26}, "shares_at_the_fermi_level_percent": {"Hf 5d": 37, "Ag 4d": 4, "Zn 3d": 1, "the rest": 57}, "states_at_the_fermi_level_per_eV_per_atom_of_its_element": {"Hf 5d": 1.22, "Ag 4d": 0.036, "Zn 3d": 0.009}}, "ground_state": {"method": "r²SCAN", "program": "our DFT code", "energy_above_hull_meV_per_atom": 46, "magnetic_order": "none"}, "notes_on_the_results": {"notes": ["Within 1.5 eV of the Fermi level the density of states, per eV and atom and averaged over about 0.1 eV, is highest (0.42) at −0.40 eV. It stays above half of that from −2.63 to +1.23 eV, which reaches beyond those 1.5 eV. Within 1.5 eV of the Fermi level it is lowest (0.17) at the upper end of that range.", "The rest of the states lies in shells that aren't named, such as most elements' outer s, or in no orbital, as between the atoms. At the Fermi level it is so large that the named shells are a poor description. Most metals' empty p shells aren't projected on, so their neighbours' counts and shares take in part of that weight."]}, "run_times": {"this_property": ["Our DFT code, r²SCAN single point with density of states (10 atoms, 432 k-points, 1,936-point k-mesh for the density of states): 25 s on 16 vCPUs (AMD EPYC)."]}}